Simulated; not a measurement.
{"formula": "TiMo2Se2S4", "space_group": "P3m1", "property": "relaxed structure and formation energy", "method": {"name": "r²SCAN+rVV10", "program": "dft", "known_error": "On layered crystals in our tests, it missed measured formation enthalpies by 0.08 eV per atom and volumes by 1.9% on average. Its competing phases and elements may have used any of our builds. Put on one zero, their energies agreed within 0.13 meV per atom in nine of ten, but about one magnetic run in fifty ended in another state."}, "notes": ["A learned potential took the relaxation's first steps, and DFT finished it. No distortion of lower symmetry was looked for, except any that an order of spins or orbitals brings, so the crystal may be unstable against one.", "The hull is built from a list of measured and predicted phases of these elements, in the same method. Most of those were relaxed by a learned potential and then loosely by DFT, which in a few left the potential's cell as it was.", "In our tests the cohesive energies of 22 transition metals missed by 0.4 eV per atom on average, and a compound carries its elements' errors in proportion.", "A label such as Mo1 counts that element's sites, in the structure's order.", "Our list of phases has no other structure of this formula, so none was compared."], "caution": "Some of these results are doubtful; see the notes after them.", "structure": {"cell": {"a": 3.261, "c": 19.383}, "sites": [["Ti", "1a", 0, 0, 0], ["Mo", "1a", 0, 0, 0.3546], ["Mo", "1b", "1/3", "2/3", 0.6716], ["Se", "1b", "1/3", "2/3", 0.0856], ["Se", "1b", "1/3", "2/3", 0.9144], ["S", "1a", 0, 0, 0.5928], ["S", "1a", 0, 0, 0.7505], ["S", "1b", "1/3", "2/3", 0.2758], ["S", "1b", "1/3", "2/3", 0.4335]], "relaxed_in": "r²SCAN+rVV10", "before_relaxation": {"source": "a calculated one from the Alexandria database", "space_group": "P3m1", "cell": {"a": 3.273, "c": 21.253}, "sites": [["Ti", "1a", 0, 0, 0], ["Mo", "1a", 0, 0, 0.3506], ["Mo", "1b", "1/3", "2/3", 0.6715], ["Se", "1b", "1/3", "2/3", 0.0793], ["Se", "1b", "1/3", "2/3", 0.9207], ["S", "1a", 0, 0, 0.5991], ["S", "1a", 0, 0, 0.7438], ["S", "1b", "1/3", "2/3", 0.2783], ["S", "1b", "1/3", "2/3", 0.423]]}}, "values": {"formation_energy_eV_per_atom": -0.99, "energy_above_hull_meV_per_atom": 106, "cohesive_energy_eV_per_atom": 4.84, "band_gap_eV": 0.0, "states_at_fermi_level_per_eV_per_atom": 0.05, "unenhanced_sommerfeld_coefficient_mJ_per_K2_per_mol_of_atoms": 0.11, "density_g_per_cm3": 4.89, "volume_Å3_per_atom": 19.84, "magnetic_order": "none", "dimensions_of_bonding": 2, "is_polar": true, "nearest_neighbours_Å": {"Mo–S": 2.42, "Ti–Se": 2.51}, "neighbours": {"Ti": "6 Se at 2.51 Å and 6 Ti at 3.26 Å [TiSe₆ trigonal prism]", "Mo1 and Mo2": "6 S at 2.42 to 2.43 Å and 6 Mo at 3.26 Å [MoS₆ trigonal prism]", "Se1 and Se2": "3 Ti at 2.51 Å", "S1, S2, S3 and S4": "3 Mo at 2.42 to 2.43 Å"}, "lowest_mixture_of_other_formulas": [{"formula": "MoS2", "space_group": "P6_3/mmc", "share_of_atoms": 0.667, "formation_energy_eV_per_atom": -0.991, "structure_is_from": "the Materials Project"}, {"formula": "TiSe2", "space_group": "P-3m1", "share_of_atoms": 0.333, "formation_energy_eV_per_atom": -1.304, "structure_is_from": "the Materials Project"}], "energy_above_that_mixture_meV_per_atom": 106}, "notes_on_the_results": {"notes": ["The states at the Fermi level are averaged over about 0.1 eV. Its bands overlap so little that this average may be what gives it most of them, so they and the Sommerfeld coefficient are only rough.", "Through its 6 Se, Ti shares edges with 6 Ti. Through its 6 S, each Mo shares edges with 6 Mo.", "The strongest bonds, judged by their lengths, form layers, and the shortest contact between those is S–S at 3.62 Å.", "The formation energy is relative to ω-Ti (lower in r²SCAN+rVV10 than its usual form), bcc Mo, trigonal Se and orthorhombic S₈.", "No lower state came from starting with parallel spins.", "Any gap is under 0.05 eV, as the valence and conduction bands touch or nearly do. They are at most 0.02 eV apart.", "Its bands, in r²SCAN+rVV10, touch or overlap only slightly, and that functional can close a real gap."]}, "run_times": {"relaxation_and_ground_state": ["The learned potential PET-MAD, first guess at the structure, which DFT may not use (9 atoms): 19 s on 4 vCPUs (AMD EPYC).", "r²SCAN+rVV10 single point, 4 runs (9 atoms): from 11 s (225 k-points, light settings) to 19 s (225 k-points, spin-polarised, light settings) on 4 vCPUs (AMD EPYC), summing to 61 s.", "r²SCAN+rVV10 relaxation, 3 runs (9 atoms): from 12 s (144 k-points, 7 steps) to 13 s (576 k-points, 4 steps) on 16 vCPUs (AMD EPYC), summing to 38 s.", "r²SCAN+rVV10 single point with band energies, 2 runs (9 atoms, 288 k-points): 15 s (bands at 173 k-points) and 18 s (bands at 503 k-points) on 16 vCPUs (AMD EPYC).", "r²SCAN+rVV10 single point with band energies (9 atoms, 288 k-points, bands at 27 k-points): 19 s on 4 vCPUs (AMD EPYC).", "Together these used 26 vCPU-minutes."]}}